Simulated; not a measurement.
{"formula": "Pd2AgAu3In3", "space_group": "P-62m", "property": "orbital make-up of the electronic states", "method": {"name": "r²SCAN, with Löwdin's projections of the states", "program": "our DFT code", "known_error": "In our tests on 61 crystals, our DFT code and VASP agreed within 0.05 eV on a centre and 1 point on a share nine times in ten, but another choice of orbitals often changes a share by 10 to 60% of itself, and typically moves a centre by 0.1 eV, or by 0.3 for an early metal's d and 0.7 for a metal's p."}, "notes": ["Our DFT code projects the states on free atoms' orbitals, made orthogonal by Löwdin's method, and our own script averages over energy, so counts and shares are approximate.", "A shell's centre is the mean energy of the middle 80% of its filled states, over all its element's atoms, and its marks are the means around their 10% and 90% points. Its count includes its share of the bonds, so a formally empty shell has one too.", "Energies are from the Fermi level, and states are counted down to −12 eV, or −17 for In 5s and In 5p. A shell may have gaps between its marks, so its centre is a mean and needn't be a level. Weight in a distant band can pull a mark far out, and the centre too.", "Densities of states are of both spins, and are converged to about 5%, except beside narrow peaks and in dips. Those at the Fermi level are averaged over about 0.1 eV, so beside a steep edge they take in its tail.", "The rest of the states lies in shells that aren't named, such as most elements' outer s, or in no orbital, as between the atoms. Most metals' empty p shells aren't projected on, so their neighbours' counts and shares take in part of that weight.", "These states are calculated without spin–orbit coupling, which would split Au 5d and In 5p."], "values": {"filled_shells": {"Pd 4d": {"electrons_per_atom": 9.4, "centre_eV": -2.9, "lower_mark_eV": -5.0, "upper_mark_eV": -1.6}, "Ag 4d": {"electrons_per_atom": 9.8, "centre_eV": -5.07, "lower_mark_eV": -6.4, "upper_mark_eV": -3.3}, "Au 5d": {"electrons_per_atom": 9.7, "centre_eV": -4.7, "lower_mark_eV": -6.2, "upper_mark_eV": -2.7}, "In 5s": {"electrons_per_atom": 1.1, "centre_eV": -6.35, "lower_mark_eV": -9.0, "upper_mark_eV": -1.4}, "In 5p": {"electrons_per_atom": 2.3, "centre_eV": -3.9, "lower_mark_eV": -7.5, "upper_mark_eV": -0.6}}, "states_at_the_fermi_level_per_eV_per_atom": 0.27, "mean_states_per_eV_per_atom_in_ranges_from_the_fermi_level": {"−1.5 to 0 eV": 0.35, "−0.3 to 0 eV": 0.31, "0 to 0.3 eV": 0.29, "0 to 1.5 eV": 0.3}, "shares_at_the_fermi_level_percent": {"In 5p": 37, "Pd 4d": 18, "Au 5d": 10, "In 5s": 10, "Ag 4d": 2, "the rest": 24}, "states_at_the_fermi_level_per_eV_per_atom_of_its_element": {"Pd 4d": 0.22, "Ag 4d": 0.039, "Au 5d": 0.079, "In 5s": 0.079, "In 5p": 0.31}}, "structure": {"cell": {"a": 7.9, "c": 3.021}, "sites": [["Pd", "2c", "1/3", "2/3", 0], ["Ag", "1b", 0, 0, 0.5], ["Au", "3f", 0.2974, 0, 0], ["In", "3g", 0.6234, 0, 0.5]], "relaxed_in": "r²SCAN", "starting_structure": "a calculated one from the Alexandria database"}, "ground_state": {"method": "r²SCAN", "program": "our DFT code", "energy_above_hull_meV_per_atom": 102, "magnetic_order": "none"}, "notes_on_the_results": {"notes": ["Within 1.5 eV of the Fermi level the density of states, per eV and atom and averaged over about 0.1 eV, is highest (0.46) at −0.40 eV. Within 1.5 eV of the Fermi level it is lowest (0.24) at +1.20 eV."]}, "run_times": {"this_property": ["Our DFT code, r²SCAN single point with density of states (9 atoms, 300 k-points, 2,200-point k-mesh for the density of states): 44 s on 16 vCPUs (Intel Xeon)."]}}